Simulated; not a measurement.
{"formula": "Y5Al2Sb2", "space_group": "Cmce", "property": "Bader charges", "method": {"name": "r²SCAN+rVV10, with Bader's analysis of the density", "program": "our DFT code", "known_error": "In our tests on over 100 crystals, our DFT code's and VASP's mean charges of an element differed by 0.01 e in the median, and by about 0.3 e at most, in perchlorates, where our DFT code's match a calculation with all the electrons."}, "notes": ["Sites are numbered by element in the order of the structure's list, and are given only where an element's atoms differ by 0.05 e or more.", "A Bader charge is not an oxidation state: in a salt it's usually smaller, and in an alloy it also counts how the atoms share the space.", "Our own script averages the atoms' charges, and gives any maximum of the density on a bond between two like atoms of a non-metal or metalloid to those atoms.", "Electrons between the atoms, as in an electride, count as an atom's unless the density has a maximum there.", "The values leave out spin–orbit coupling."], "caution": "The crystal's structure or ground state is in some doubt; see the notes after the results.", "structure": {"cell": {"a": 15.434, "b": 7.979, "c": 7.976}, "sites": [["Y", "4a", 0, 0, 0], ["Y", "16g", 0.1331, 0.1707, 0.3314], ["Al", "8f", 0, 0.121, 0.6204], ["Sb", "8d", 0.2045, 0, 0]], "relaxed_in": "r²SCAN+rVV10", "starting_structure": "a calculated one from the Alexandria database"}, "values": {"mean_charges_e": {"Y": 1.53, "Al": -1.93, "Sb": -1.9}, "charges_of_unlike_sites_e": {"Y1": 1.46, "Y2": 1.55}, "mean_basin_volumes_Å3": {"Y": 18.2, "Al": 34.6, "Sb": 42.7}}, "ground_state": {"method": "r²SCAN+rVV10", "program": "our DFT code", "energy_above_hull_meV_per_atom": 0, "magnetic_order": "ferromagnetic", "kind_of_order_is_decided_in_this_method": false}, "notes_on_the_results": {"notes": ["The remaining notes are on the crystal's structure and ground state.", "The magnetic order is undecided, since the lowest states are too close to rank with confidence. DFT often gives a metal weak moments that the real one lacks, so this one's may not be real."]}, "run_times": {"this_property": ["Our DFT code, r²SCAN+rVV10 single point with Bader charges (18 atoms, 200 k-points, spin-polarised): 46 s on 16 vCPUs (AMD EPYC)."]}}